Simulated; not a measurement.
{"subject": "Ge with P on 0.781% of the Ge sites (3.4×10²⁰ cm⁻³)", "series": ["Dopants on 0.781% of the Ge sites of Ge (3.4×10²⁰ cm⁻³)", "P in Ge"], "host": {"name": "Ge", "space_group": "Fd-3m", "conventional_vectors_ang": {"a": [5.676, 0.0, 0.0], "b": [0.0, 5.676, 0.0], "c": [0.0, 0.0, 5.676]}, "about": "Its lattice was relaxed beforehand in our DFT code, with r²SCAN. Its conduction edge is taken at L, whose valleys hold nearly all of its electrons, though at this lattice most of these methods put the valley at Γ a little lower.", "conduction_edge_at": "L", "valence_edge_at": "Γ"}, "cell": {"about": "One neutral dopant in a periodic cell with the undoped lattice, so the dopants form an ordered array, all of them substitutional, with no pairs, clusters or compensating defects. It doesn't show whether so much can be dissolved, or how much of it would be active in a real sample. In particular, one neutral dopant can't form a negative DX centre by taking another's electron.", "formula": "Ge127P", "nearest_dopants_apart_ang": 16.1, "vectors_ang": [[0.0, 11.353, 11.353], [11.353, 0.0, 11.353], [11.353, 11.353, 0.0]]}, "structure": {"method": "r²SCAN in VASP 6.6.1 (our patched build), on a k-mesh of 3×3×3, through Γ, with our own optimiser. PBEsol first relaxed 6 starts with no symmetry in a cell of 64 atoms: the dopant on its site, with its neighbours moved out or in, with a bond broken in either of two ways, and shaken. r²SCAN then relaxed the lowest few there, each with the symmetry that it nearly had, and the best once more with no symmetry and a bond stretched. The lowest, and up to three others that might be lower at this concentration, were then relaxed in this cell. A form with less symmetry is taken only if it's lower by about 0.03 eV. In r²SCAN, a dopant whose valence differs from the replaced atom's began with a moment, and unless one is given lost it, or was lower without it. A hybrid's own relaxation, which wasn't run, might trap a carrier that this leaves free.", "site": "Ge site, beside 4 Ge", "point_group": "-43m", "keeps_the_site's_symmetry": true, "dopant's_move_ang": 0.0, "bonds_ang": ["Ge 2.433", "Ge 2.433", "Ge 2.433", "Ge 2.433"], "the_replaced_atom's_bonds_ang": ["Ge 2.458", "Ge 2.458", "Ge 2.458", "Ge 2.458"], "atoms_near_the_dopant_ang": ["P 0.000 0.000 0.000", "Ge -1.405 1.405 1.405", "Ge 1.405 -1.405 1.405", "Ge -1.405 -1.405 -1.405", "Ge 1.405 1.405 -1.405", "Ge 2.833 2.833 0.020", "Ge -2.833 -2.833 0.020", "Ge 2.833 0.020 2.833", "Ge -0.020 -2.833 2.833", "Ge -2.833 0.020 -2.833", "Ge -0.020 2.833 -2.833", "Ge 0.020 2.833 2.833", "Ge -2.833 -0.020 2.833", "Ge -2.833 2.833 -0.020", "Ge 0.020 -2.833 -2.833", "Ge 2.833 -0.020 -2.833", "Ge 2.833 -2.833 -0.020"]}, "lattice_strain": {"method": "r²SCAN in VASP 6.6.1 (our patched build): the doped cell's stress, less the undoped cell's and corrected for the plane waves' cutoff and the forces left on its atoms, over the host's stiffness. This is the strain that would free the cell, to first order, averaged over the dopant's orientations. It includes the free carriers' own effect. The bands below are at the undoped lattice, and the gap's further change is the undoped host's under this strain, in r²SCAN.", "known_error": "Against measured lattices, for 17 dopants in Si, Ge, diamond, GaAs, GaSb and two oxides, the median error in the strain over the dopants' density was 0.25 Å³, or 9%, with every sign right, which passed our check. In those oxides, Nb's in SrTiO₃ was 1% too large, and Sn's in In₂O₃ 37% too small. It has no layered host. ", "mean_linear_strain_percent": 0.037, "linear_strain_over_the_dopants'_density_ang3": 1.09, "gap's_further_change_eV": -0.004}, "bands": {"method": "Each method is a self-consistent run in VASP 6.6.1 (our patched build) on the structure above, with a Gaussian smearing of 0.08 eV and no spin–orbit coupling. Our own script unfolds its orbitals by projecting them on the host's Bloch states. A doped cell's band edge is where most of the weight of the host's edge state has gone, so the dopant's own states may lie in the gap beyond it. Where the dopant splits degenerate states, an edge or valley is the mean of those that fold onto one k-point of the cell. Changes are from the same cell with no dopant, and an edge's own shift is against the mean potential at the cores of the host's atoms beyond the dopant's neighbours. A share on an atom is that of the weight within all the atoms' spheres. Carriers count as free where over half of their orbital (or 35%, if that gives a whole number of them) lies on the host's few states nearest the edge, or nearly all on its nearest dozen, and the edge itself holds some. Two filled orbitals that share one such state evenly count as one. The plane waves reach 330 eV, with the PAW files Ge_GW and P_GW. The undoped host's Fermi surface for that many carriers comes from fine k-meshes of its primitive cell, in the same method, at 0 K, and gives the rigid bands' values. The unfolded band's shift and slope at 2 pairs of k-points then give the values with the dopant, and those with the same carriers in a uniform background in its place. Those points lie away from the array's Bragg planes, on HSE06's surface for the nearest of 0.5, 1, 2 or 3 carriers in the cell. An ordered array also slows an orbital just by mixing in the host's states that it folds nearby, as a random alloy wouldn't. So the slope is divided by that which the same mixture of up to 14 of the nearest would have in the rigid bands. The Fermi level and the edges keep the array's repulsion between those states, except among nearly level ones, whose mean is taken. The optical mass is ne²/ε₀ωp², with ωp unscreened, so a measured plasma edge lies lower by about √ε∞. It has no enhancement by phonons. None of these functionals has the carriers' dynamical screening, which narrows a real doped crystal's gap, and only the hybrid has part of their exchange. The absorption edge is the lowest vertical transition that the carriers don't block, whether or not it's allowed, with no excitons or band tails. The band that holds no carriers is taken to shift as its edge does. The array folds host states near the conduction edge onto each other, and the dopant's self-consistent potential mixes them. The scattering potential is the root-mean-square matrix element between those that first become nearly level, about 0.02 eV from the edge and 0.96 Å⁻¹ apart, times the cell's volume. Where a second band is nearly level at the same wavevector, the mean includes the element with it too, which may be zero by symmetry. In the Born approximation the rate of scattering between them goes as its square. It isn't a mobility, and says nothing of scattering between other states. It's left out where the dopant mixes them strongly with further levels.", "known_error": "The masses missed our check against measured plasma energies: for 10 pairs of host and dopant, HSE06's median error was 32%, and the meta-GGAs' 19 to 34%. In HSE06, Mo in In₂O₃ got no mass, and counts as a miss. P in Ge was within 1%, Sn in In₂O₃ about 10% too light, C in GaAs 45% too heavy, and Nb in SrTiO₃ 65% too light. Two labs' masses for Al in ZnO themselves differ by a factor of 1.8. The rise of the absorption edge, or of the Fermi level over the valence edge, missed our check: for 10 donors in oxides and GaN, HSE06's was always above the measured one, by a median of 0.24 eV, or 82%, and the meta-GGAs' by 0.23 to 0.29 eV. It had the right order in 39 of the 41 pairs of one lab's samples that differ by over 0.05 eV. The gap's narrowing by carriers missed our check: for Si in β-Ga₂O₃ and Zn in GaAs, HSE06 gave only about 12% of that inferred from measurements, and the meta-GGAs about 5%. In our tests on F in ZnO and Al in Si, a cutoff of 620 eV with finer grids moved the meta-GGAs' change of gap, Fermi level and mass by at most 1%. For Al in 54 atoms of Si, a finer k-mesh moved HSE06's by 3%, 1% and under 1%. The array's shape matters. For 147 dopants in two shapes of cell, scaled to one concentration, r²SCAN's change of gap differed by a median of 0.012 eV (28% of it), and for one in ten by over 0.04 eV, or more than its own size. Between two shapes of cell, for 120 donors and acceptors in r²SCAN, the dopant's effect on the Fermi level differed by a median of 0.006 eV (2% of its depth), and for one in ten by over 0.04 eV (9%). Its effect on the mass differed by under 4% of the mass for nine in ten. ", "HSE06, a screened hybrid": {"k_mesh": "2×2×2, through Γ", "spin": "It was run without spin.", "outcome": "Each dopant gives 1 free electron to the host's conduction band, or 3.4×10²⁰ cm⁻³.", "undoped_gap_eV": 0.736, "gap_change_eV": -0.037, "conduction_edge": {"shift_eV": -0.072, "weight_kept_percent": 95, "on_the_dopant_percent": 1.5, "split_between": [{"shift_eV": -0.271, "weight_percent": 11}, {"shift_eV": -0.045, "weight_percent": 84}]}, "valence_edge": {"shift_eV": -0.035, "weight_kept_percent": 99, "on_the_dopant_percent": 0.5}, "next_valleys": [{"band": "conduction", "at": "Γ", "from_the_edge_when_undoped_eV": -0.041, "change_eV": -0.021}, {"band": "conduction", "at": "0.81 of the way from Γ to X", "from_the_edge_when_undoped_eV": 0.322, "change_eV": 0.015}], "free_electrons": {"with_the_dopant": {"fermi_level_above_the_conduction_edge_eV": 0.271, "fermi_level_above_the_valence_edge_eV": 0.969, "absorption_edge's_rise_eV": 0.278, "optical_mass_in_electron_masses": 0.151, "unscreened_plasma_energy_eV": 1.77}, "undoped_in_a_uniform_background": {"gap_change_eV": -0.015, "fermi_level_above_the_conduction_edge_eV": 0.295, "absorption_edge's_rise_eV": 0.324, "optical_mass_in_electron_masses": 0.144, "unscreened_plasma_energy_eV": 1.81}, "undoped_with_rigid_bands": {"fermi_level_above_the_conduction_edge_eV": 0.293, "absorption_edge's_rise_eV": 0.337, "optical_mass_in_electron_masses": 0.145, "unscreened_plasma_energy_eV": 1.81, "states_at_the_fermi_level_per_eV_cm3": 2e+21}}, "band_at_the_fermi_surface": {"slope_over_the_undoped_band's": 0.96, "at_each_pair_of_k_points": [0.96, 0.96], "with_only_the_seven_nearest_put_down_to_the_array": 0.95, "with_the_array's_own_slowing": 0.85, "weight_kept_percent": 67, "on_the_dopant_percent": 5.7, "mostly_in_its_shell": "s", "on_the_replaced_atom_when_undoped_percent": 0.8}, "scattering_potential_for_electrons_eV_ang3": 160.0, "notes": ["The dopant's effect on the Fermi level's depth is uncertain, as another method's note shows.", "The mass with the dopant is rough, and may change much with the cell, since the band keeps only 67% of its weight at the sampled k-points.", "In this method the undoped conduction band has another state 0.03 eV further into the gap than the edge that is followed, and so a narrower gap than is given."]}, "r²SCAN, a meta-GGA": {"k_mesh": "5×5×5, through Γ", "spin": "It was run without spin.", "outcome": "Each dopant gives 1 free electron to the host's conduction band, or 3.4×10²⁰ cm⁻³.", "undoped_gap_eV": 0.448, "gap_change_eV": -0.026, "conduction_edge": {"shift_eV": -0.058, "weight_kept_percent": 95, "on_the_dopant_percent": 1.4, "split_between": [{"shift_eV": -0.247, "weight_percent": 10}, {"shift_eV": -0.036, "weight_percent": 85}]}, "valence_edge": {"shift_eV": -0.033, "weight_kept_percent": 99, "on_the_dopant_percent": 0.5}, "next_valleys": [{"band": "conduction", "at": "Γ", "from_the_edge_when_undoped_eV": -0.062, "change_eV": -0.016}, {"band": "conduction", "at": "0.81 of the way from Γ to X", "from_the_edge_when_undoped_eV": 0.346, "change_eV": 0.006}], "free_electrons": {"with_the_dopant": {"fermi_level_above_the_conduction_edge_eV": 0.294, "fermi_level_above_the_valence_edge_eV": 0.717, "absorption_edge's_rise_eV": 0.338, "optical_mass_in_electron_masses": 0.147, "unscreened_plasma_energy_eV": 1.79}, "undoped_in_a_uniform_background": {"gap_change_eV": -0.003, "fermi_level_above_the_conduction_edge_eV": 0.291, "absorption_edge's_rise_eV": 0.358, "optical_mass_in_electron_masses": 0.144, "unscreened_plasma_energy_eV": 1.81}, "undoped_with_rigid_bands": {"fermi_level_above_the_conduction_edge_eV": 0.291, "absorption_edge's_rise_eV": 0.361, "optical_mass_in_electron_masses": 0.144, "unscreened_plasma_energy_eV": 1.81, "states_at_the_fermi_level_per_eV_cm3": 1.9e+21}, "rigid_bands'_change_with_spin_orbit_coupling": {"fermi_level's_depth_eV": 0.0, "optical_mass_percent": 0}}, "band_at_the_fermi_surface": {"slope_over_the_undoped_band's": 0.98, "at_each_pair_of_k_points": [0.98, 0.98], "with_only_the_seven_nearest_put_down_to_the_array": 0.98, "with_the_array's_own_slowing": 0.98, "weight_kept_percent": 95, "on_the_dopant_percent": 5.1, "mostly_in_its_shell": "s", "on_the_replaced_atom_when_undoped_percent": 0.8}, "scattering_potential_for_electrons_eV_ang3": 150.0, "notes": ["The dopant's effect on the Fermi level's depth is uncertain. Against the uniform background it's +0.00 eV by the sampled k-points, but -0.03 eV by the two cells' own k-meshes, of a depth of 0.29 eV.", "In this method the undoped conduction band has another state 0.06 eV further into the gap than the edge that is followed, and so a narrower gap than is given."]}, "TASK, a meta-GGA made for band gaps": {"k_mesh": "5×5×5, through Γ", "spin": "It was run without spin.", "outcome": "Each dopant gives 1 free electron to the host's conduction band, or 3.4×10²⁰ cm⁻³.", "undoped_gap_eV": 0.785, "gap_change_eV": -0.031, "conduction_edge": {"shift_eV": -0.066, "weight_kept_percent": 95, "on_the_dopant_percent": 1.6, "split_between": [{"shift_eV": -0.262, "weight_percent": 10}, {"shift_eV": -0.044, "weight_percent": 85}]}, "valence_edge": {"shift_eV": -0.035, "weight_kept_percent": 99, "on_the_dopant_percent": 0.5}, "next_valleys": [{"band": "conduction", "at": "Γ", "from_the_edge_when_undoped_eV": -0.077, "change_eV": -0.011}, {"band": "conduction", "at": "0.81 of the way from Γ to X", "from_the_edge_when_undoped_eV": 0.439, "change_eV": -0.006}], "free_electrons": {"with_the_dopant": {"fermi_level_above_the_conduction_edge_eV": 0.279, "fermi_level_above_the_valence_edge_eV": 1.032, "absorption_edge's_rise_eV": 0.336, "optical_mass_in_electron_masses": 0.154, "unscreened_plasma_energy_eV": 1.75}, "undoped_in_a_uniform_background": {"gap_change_eV": -0.006, "fermi_level_above_the_conduction_edge_eV": 0.276, "absorption_edge's_rise_eV": 0.359, "optical_mass_in_electron_masses": 0.148, "unscreened_plasma_energy_eV": 1.78}, "undoped_with_rigid_bands": {"fermi_level_above_the_conduction_edge_eV": 0.275, "absorption_edge's_rise_eV": 0.364, "optical_mass_in_electron_masses": 0.148, "unscreened_plasma_energy_eV": 1.78, "states_at_the_fermi_level_per_eV_cm3": 2e+21}}, "band_at_the_fermi_surface": {"slope_over_the_undoped_band's": 0.96, "at_each_pair_of_k_points": [0.96, 0.96], "with_only_the_seven_nearest_put_down_to_the_array": 0.96, "with_the_array's_own_slowing": 0.96, "weight_kept_percent": 94, "on_the_dopant_percent": 5.3, "mostly_in_its_shell": "s", "on_the_replaced_atom_when_undoped_percent": 0.8}, "scattering_potential_for_electrons_eV_ang3": 150.0, "notes": ["The dopant's effect on the Fermi level's depth is uncertain. Against the uniform background it's +0.00 eV by the sampled k-points, but -0.04 eV by the two cells' own k-meshes, of a depth of 0.28 eV.", "In this method the undoped conduction band has another state 0.08 eV further into the gap than the edge that is followed, and so a narrower gap than is given."]}, "LAK, a meta-GGA made for gaps and bonding": {"k_mesh": "5×5×5, through Γ", "spin": "It was run without spin.", "outcome": "Each dopant gives 1 free electron to the host's conduction band, or 3.4×10²⁰ cm⁻³.", "undoped_gap_eV": 0.754, "gap_change_eV": -0.029, "conduction_edge": {"shift_eV": -0.061, "weight_kept_percent": 95, "on_the_dopant_percent": 2.0, "split_between": [{"shift_eV": -0.234, "weight_percent": 14}, {"shift_eV": -0.036, "weight_percent": 73}, {"shift_eV": 0.01, "weight_percent": 8}]}, "valence_edge": {"shift_eV": -0.032, "weight_kept_percent": 99, "on_the_dopant_percent": 0.5}, "next_valleys": [{"band": "conduction", "at": "Γ", "from_the_edge_when_undoped_eV": 0.032, "change_eV": -0.026}, {"band": "conduction", "at": "0.81 of the way from Γ to X", "from_the_edge_when_undoped_eV": 0.3, "change_eV": 0.006}], "free_electrons": {"with_the_dopant": {"fermi_level_above_the_conduction_edge_eV": 0.245, "fermi_level_above_the_valence_edge_eV": 0.97, "absorption_edge's_rise_eV": 0.191, "optical_mass_in_electron_masses": 0.166, "unscreened_plasma_energy_eV": 1.68}, "undoped_in_a_uniform_background": {"gap_change_eV": -0.004, "fermi_level_above_the_conduction_edge_eV": 0.271, "absorption_edge's_rise_eV": 0.242, "optical_mass_in_electron_masses": 0.157, "unscreened_plasma_energy_eV": 1.73}, "undoped_with_rigid_bands": {"fermi_level_above_the_conduction_edge_eV": 0.271, "absorption_edge's_rise_eV": 0.246, "optical_mass_in_electron_masses": 0.157, "unscreened_plasma_energy_eV": 1.73, "states_at_the_fermi_level_per_eV_cm3": 2.1e+21}}, "band_at_the_fermi_surface": {"slope_over_the_undoped_band's": 0.94, "at_each_pair_of_k_points": [0.94, 0.94], "with_only_the_seven_nearest_put_down_to_the_array": 0.93, "with_the_array's_own_slowing": 0.82, "weight_kept_percent": 63, "on_the_dopant_percent": 6.3, "mostly_in_its_shell": "s", "on_the_replaced_atom_when_undoped_percent": 0.8}, "scattering_potential_for_electrons_eV_ang3": 160.0, "notes": ["The dopant's effect on the Fermi level's depth is uncertain, as another method's note shows.", "The mass with the dopant is rough, and may change much with the cell, since the band keeps only 63% of its weight at the sampled k-points."]}, "agreement": "The methods agree on the number of free carriers. At the undoped lattice the gap narrows in HSE06, r²SCAN, TASK and LAK. Against the rigid bands', the optical mass changes by no more than 8% in HSE06, r²SCAN, TASK and LAK."}, "run_times": ["PBEsol relaxation of a doped cell in VASP, 6 runs (64 atoms): 182 to 336 s each on 8 vCPUs (AMD EPYC, Intel Xeon).", "r²SCAN relaxation of a doped cell in VASP (64 atoms): 411 s on 16 vCPUs (AMD EPYC).", "r²SCAN relaxation of a doped cell in VASP, 2 runs (64 to 128 atoms): 892 to 1,300 s each on 32 vCPUs (AMD EPYC).", "r²SCAN bands of the doped cell in VASP (128 atoms): 1,120 s on 32 vCPUs (Intel Xeon).", "r²SCAN stress of the doped cell in VASP (128 atoms): 1,029 s on 32 vCPUs (Intel Xeon).", "r²SCAN stress of the undoped cell in VASP (128 atoms): 1,614 s on 32 vCPUs (Intel Xeon).", "r²SCAN bands of the undoped cell in VASP (128 atoms): 1,692 s on 32 vCPUs (AMD EPYC).", "r²SCAN bands of the undoped cell with carriers in a uniform background in VASP (128 atoms): 1,301 s on 32 vCPUs (AMD EPYC).", "TASK bands of the doped cell in VASP (128 atoms): 1,223 s on 32 vCPUs (AMD EPYC).", "TASK bands of the undoped cell in VASP (128 atoms): 1,490 s on 32 vCPUs (AMD EPYC).", "TASK bands of the undoped cell with carriers in a uniform background in VASP (128 atoms): 929 s on 32 vCPUs (AMD EPYC).", "LAK bands of the doped cell in VASP (128 atoms): 1,076 s on 32 vCPUs (Intel Xeon).", "LAK bands of the undoped cell in VASP (128 atoms): 1,293 s on 32 vCPUs (AMD EPYC).", "LAK bands of the undoped cell with carriers in a uniform background in VASP (128 atoms): 904 s on 32 vCPUs (AMD EPYC).", "HSE06 bands of the doped cell in VASP (128 atoms): 11,069 s on 32 vCPUs (AMD EPYC).", "HSE06 bands of the undoped cell in VASP (128 atoms): 10,877 s on 32 vCPUs (AMD EPYC).", "HSE06 bands of the undoped cell with carriers in a uniform background in VASP (128 atoms): 9,371 s on 32 vCPUs (Intel Xeon)."]}